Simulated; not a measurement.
{"formula": "SrGa2P2", "space_group": "R-3m", "property": "elastic stiffness", "method": {"name": "r²SCAN, from the stresses under strains of about 1% with the atoms relaxed, at 0 K", "program": "dft", "known_error": "In our tests of r²SCAN on semiconductors and insulators without moments, the bulk modulus was typically 6% from the measured one (167 crystals), and the shear modulus 4%, mostly too high (57)."}, "notes": ["The constants are the independent ones, in Voigt's notation, with x along a and y in the plane of a and b.", "The first three moduli are a polycrystal's, as Hill's means of Reuss's and Voigt's bounds, and they give the sound speeds and the Debye temperature. The hydrostatic bulk modulus is a single crystal's, in the limit of zero pressure. The minimum conductivity is Cahill's estimate of what vibrations alone would carry in the same solid fully disordered, at high temperature, and isn't the crystal's.", "An elastically stable crystal can still have unstable vibrations."], "caution": "The crystal's structure or ground state is in some doubt; see the notes after the results.", "values": {"bulk_modulus_GPa": 66.6, "shear_modulus_GPa": 49.3, "young_modulus_GPa": 119, "poisson_ratio": 0.2, "elastically_stable": true, "elastic_constants_GPa": {"C11": 140, "C12": 28.2, "C13": 33.8, "C33": 128, "C44": 51.1, "C14": 20.2}, "density_g_per_cm3": 4.29, "hydrostatic_bulk_modulus_GPa": 66.6, "bulk_modulus_bounds_GPa": [66.6, 66.6], "shear_modulus_bounds_GPa": [46.2, 52.4], "universal_anisotropy_index": 0.68, "bulk_over_shear_modulus": 1.35, "young_moduli_along_x_y_z_GPa": [117, 117, 115], "linear_compressibilities_along_x_y_z_per_TPa": [4.9, 4.9, 5.21], "longitudinal_sound_speed_km_per_s": 5.56, "transverse_sound_speed_km_per_s": 3.39, "mean_sound_speed_km_per_s": 3.75, "debye_temperature_K": 396, "minimum_lattice_thermal_conductivity_W_per_m_K": 0.86}, "structure": {"cell": {"a": 3.919, "c": 25.236}, "sites": [["Sr", "3a", 0, 0, 0], ["Ga", "6c", 0, 0, 0.4518], ["P", "6c", 0, 0, 0.2523]], "relaxed_in": "r²SCAN", "starting_structure": "a calculated one, made by putting other elements into a structure from the Materials Project or the Crystallography Open Database and relaxing it with the learned potential PET-OMat"}, "ground_state": {"method": "r²SCAN", "program": "dft", "energy_above_hull_meV_per_atom": 12, "magnetic_order": "none"}, "notes_on_the_results": {"notes": ["The remaining notes are on the crystal's structure and ground state.", "The crystal lies 12 meV per atom above another structure of this formula, one built by analogy with a form of SrGa₂As₂, in space group P2/m.", "In r²SCAN, a gap as narrow as this crystal's is often half the real one, or less."]}, "run_times": {"this_property": ["r²SCAN relaxation in a fixed cell for the elastic constants, 4 runs (5 atoms, 578 k-points): from 11 s to 14 s (both of those: 3 steps) on 16 vCPUs (AMD EPYC), summing to 48 s."]}}